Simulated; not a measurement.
{"film": "amorphous In–Zn oxide (In:Zn = 1:1)", "defect": "one added H", "method": "Plane-wave PAW DFT in VASP 6.6.1, with the potentials In_d, Ga_d_GW, Zn, O and H, at 450 eV, in a periodic amorphous cell of about 72 metal atoms, made self-consistent at the one k-point (¼, ¼, ¼). Each run begins with a rough one in PBEsol, which in a charged cell gives a BRMIX warning, as it starts from neutral atoms. Every run is a single point at a structure that r²SCAN relaxed in our DFT code, in a cell that a learned potential had quenched. A defect's structure is a minimum from a search about one site. It needn't be the lowest there, nor its charge the stable one. The cell has one defect for about 100 O, and a uniform background cancels any charge. Its O are matched to the perfect film's by the least movement, which also names any vacant site, and a distance from the defect is from the nearest of that site and its H. The O K edge is the absorption of X-rays by one O's 1s electron, in the dipole approximation, as the mean of three polarisations. The cell is made self-consistent, without spin, with a whole 1s electron or half of one taken from that O and from the cell, in the meta-GGA r²SCAN or LAK. With that density held, the empty levels are found at four special k-points. A line's energy is its level, plus the cost in total energy of the whole hole in the same functional, plus one constant for each method, which puts crystalline ZnO's highest peak at 537.6 eV, the median of seven published spectra, which span 1.1 eV. Lines are Gaussians, 1 eV wide at half height, and there are no vibrations or excitations of a second electron. Everything is for 528 to 548 eV. The edge is where the cross-section first reaches 0.25 Mb, the mean energy is weighted by it, and a peak is a maximum that stands out by 3% of the highest. An initial-state shift is the depth of r²SCAN's 1s level with no hole, less the mean in the perfect cell. For that, the levels of the half of the atoms that lie furthest from the defect are aligned with the perfect cell's. The O is the hydroxyl's, or at a vacancy the one within 4 Å whose level the vacancy changes most, up or down. It's compared with the O at the same site of the perfect film. A film's spectrum would be the mean over all its O. The initial-state shifts aren't corrected for the charged defect's periodic images or background. In, Ga and Zn count as bonded to O within 2.65, 2.35 and 2.5 Å, and to H within 2.45, 2.2 and 2.25, and H to O within 1.3.", "film's_making": "The film is modelled by 7 cubic, periodic and stoichiometric cells of 162 atoms, with no surface and no hydrogen of their own. A learned potential cooled each from a melt, at 10 K/ps from 1,900 to 700 K, at no pressure. 5 more of this film's cells were dropped for beginning to crystallise. r²SCAN relaxed the cells to zero pressure, though a cube keeps a shear stress of about 1 GPa, and aged them: it put a vacancy (neutral, and +2) or a proton at each O, or a hydride beside each metal atom, relaxed, undid that and relaxed again, and kept any form that was over 0.04 eV lower with no O–O or metal–metal bond. A wider search can still find lower ones. A sputtered or ALD film isn't made so, and its structure may differ.", "known_errors": "At three sites in r²SCAN with a whole hole, a 3×3×3 mesh in place of the four k-points changed the cross-section by 1% on average, and moved the edge and peaks by at most 0.1 eV, though a faint peak can come or go. No larger cell was tried, and no second code has repeated a spectrum.", "lab_check": "Six measured peaks of crystalline β-Ga₂O₃, In₂O₃ and Mg(OH)₂ were compared with our nearest ones. On the scale that we had fixed beforehand, from the highest peaks of ZnO and MgO, r²SCAN's with a whole hole were 1.0 eV off on average, or 30% of the peaks' spacing, which misses our bar of 15%. That matched different peaks of MgO, so after seeing the spectra we set the scale here on ZnO alone. On it the miss is 0.5 eV (15%) with a whole hole in either functional, which is no fresh test. Half a hole does as well on the oxides, but gives no separate first peak in the hydroxide. The heights weren't checked, and we found no measured spectrum of a film like these or of a defect.", "series": "O K edges: added H atoms in amorphous In–Zn oxide (In:Zn = 1:1)", "cell": {"name": "cell 4, site 109", "atoms_with_no_defect": "In36 Zn36 O90", "side_Å": 12.76, "film's_density_g/cm³": 6.32}, "charge": "+1", "hydrogen_is": "a hydroxyl", "atoms_within_4_Å_of_the_defect_or_described_below,_by_their_numbers_in_this_cell,_xyz_in_Å": "H 162: 0.00 0.00 0.00; O 122: 0.71 -0.30 -0.62; O 105: -1.00 0.24 1.33; In 18: -0.03 2.11 1.51; Zn 69: -1.40 -1.74 1.33; In 3: 0.90 -2.43 -0.85; O 93: 1.89 2.01 0.54; In 31: 1.33 0.63 -2.49; O 115: -2.25 -1.86 -0.40; In 20: 2.97 0.23 0.40; In 10: -1.95 -0.77 -2.20; O 127: 0.30 -2.76 1.35; O 126: -0.69 2.94 -0.64; O 102: -0.79 0.96 -2.92; In 29: -3.06 0.81 0.96; O 101: -3.00 0.80 -1.21; O 109: 2.73 -1.92 0.48; O 72: -0.47 -2.26 -2.68; Zn 62: -1.08 0.16 3.51; O 88: 2.20 -1.74 -2.38; In 2: 1.86 -2.07 2.53; O 112: -2.20 2.64 1.63; O 157: 2.78 -0.17 2.63; O 86: 3.37 0.67 -1.73", "about_this_form": ["The film doesn't go back once this defect is undone, so its changes include a lasting rearrangement."], "O": "atom 122", "is": "a hydroxyl's O", "neighbours_(and_how_many_O_each_metal_has)": "In at 2.15 Å (6 O), In at 2.18 Å (6 O), In at 2.54 Å (6 O); H at 0.993 Å", "from_the_defect_Å": 0.99, "in_the_perfect_film": "In at 2.11 Å (5 O), In at 2.13 Å (6 O), In at 2.22 Å (5 O)", "moved_from_there_Å": 0.22, "initial-state_shift_in_r²SCAN_eV": 0.74, "of_which_the_change_from_the_perfect_film_eV": 0.99, "absorption_in_the_perfect_film": {"cross-section_in_Mb_at_every_0.5_eV_from_528_eV": {"r²SCAN, whole hole": "0.00 0.00 0.00 0.01 0.02 0.07 0.17 0.35 0.63 1.00 1.09 0.80 0.61 0.65 0.73 0.76 0.74 0.72 0.68 0.61 0.56 0.52 0.49 0.47 0.51 0.57 0.56 0.47 0.38 0.33 0.32 0.35 0.36 0.35 0.33 0.31 0.30 0.32 0.31 0.31 0.33", "r²SCAN, half a hole": "0.00 0.00 0.01 0.02 0.06 0.13 0.23 0.37 0.63 1.01 1.13 0.87 0.74 0.78 0.85 0.90 0.91 0.91 0.83 0.75 0.72 0.66 0.59 0.58 0.65 0.72 0.69 0.57 0.46 0.40 0.41 0.44 0.44 0.41 0.37 0.35 0.36 0.35 0.34 0.34 0.36", "LAK, whole hole": "0.00 0.00 0.00 0.01 0.03 0.08 0.18 0.35 0.62 0.94 1.03 0.80 0.66 0.69 0.73 0.71 0.70 0.68 0.64 0.58 0.54 0.51 0.47 0.45 0.48 0.54 0.55 0.49 0.39 0.34 0.32 0.34 0.36 0.35 0.33 0.30 0.29 0.31 0.31 0.31 0.32"}, "peaks_in_eV_(and_Mb)": {"r²SCAN, whole hole": "532.8 (1.12), 535.4 (0.76), 540.7 (0.57), 543.9 (0.36)", "r²SCAN, half a hole": "532.8 (1.15), 536.1 (0.91), 540.6 (0.72), 543.7 (0.44)", "LAK, whole hole": "532.8 (1.05), 535.0 (0.73), 540.8 (0.56), 544.0 (0.36)"}, "edge_eV": {"r²SCAN, whole hole": 531.25, "r²SCAN, half a hole": 531.09, "LAK, whole hole": 531.24}, "mean_energy_eV": {"r²SCAN, whole hole": 538.03, "r²SCAN, half a hole": 538.1, "LAK, whole hole": 538.04}}, "absorption_with_the_defect": {"cross-section_in_Mb_at_every_0.5_eV_from_528_eV": {"r²SCAN, whole hole": "0.00 0.00 0.00 0.00 0.00 0.00 0.00 0.01 0.02 0.08 0.20 0.39 0.67 0.88 0.76 0.58 0.60 0.73 0.91 0.94 0.89 0.89 0.87 0.89 0.88 0.76 0.72 0.73 0.73 0.68 0.63 0.56 0.44 0.38 0.37 0.39 0.38 0.36 0.36 0.38 0.38", "r²SCAN, half a hole": "0.00 0.00 0.00 0.00 0.00 0.00 0.01 0.03 0.07 0.14 0.23 0.39 0.68 0.89 0.72 0.55 0.56 0.65 0.74 0.78 0.78 0.76 0.77 0.87 0.90 0.87 0.90 0.99 1.02 1.04 0.99 0.79 0.59 0.52 0.52 0.51 0.46 0.45 0.46 0.47 0.43", "LAK, whole hole": "0.00 0.00 0.00 0.00 0.00 0.00 0.00 0.00 0.02 0.07 0.17 0.34 0.59 0.84 0.82 0.66 0.64 0.72 0.90 0.95 0.87 0.86 0.83 0.83 0.86 0.76 0.68 0.68 0.69 0.67 0.62 0.58 0.48 0.40 0.37 0.38 0.38 0.36 0.36 0.37 0.38"}, "peaks_in_eV_(and_Mb)": {"r²SCAN, whole hole": "534.5 (0.88), 537.3 (0.95), 539.7 (0.90)", "r²SCAN, half a hole": "534.5 (0.89), 537.8 (0.78), 539.8 (0.91), 542.6 (1.04)", "LAK, whole hole": "534.7 (0.87), 537.3 (0.96), 539.9 (0.87)"}, "edge_eV": {"r²SCAN, whole hole": 533.16, "r²SCAN, half a hole": 533.08, "LAK, whole hole": 533.26}, "mean_energy_eV": {"r²SCAN, whole hole": 539.68, "r²SCAN, half a hole": 540.19, "LAK, whole hole": 539.71}}, "change_from_the_perfect_film_eV": {"edge": {"r²SCAN, whole hole": 1.91, "r²SCAN, half a hole": 1.99, "LAK, whole hole": 2.03}, "mean energy": {"r²SCAN, whole hole": 1.65, "r²SCAN, half a hole": 2.1, "LAK, whole hole": 1.67}}, "run_times": ["r²SCAN ground state, with core levels and field gradients, in VASP, 2 runs (162 to 163 atoms): 439 to 983 s each on 16 vCPUs (AMD EPYC, Intel Xeon).", "r²SCAN single point with a core hole, and its absorption at that density, in VASP, 2 runs (162 to 163 atoms): 1,253 to 2,445 s each on 16 vCPUs (Intel Xeon).", "r²SCAN single point with half a core hole, and its absorption at that density, in VASP, 2 runs (162 to 163 atoms): 2,308 to 2,315 s each on 16 vCPUs (AMD EPYC).", "LAK single point with a core hole, and its absorption at that density, in VASP, 2 runs (162 to 163 atoms): 1,477 to 1,981 s each on 16 vCPUs (AMD EPYC, Intel Xeon).", "LAK ground state, with core levels and field gradients, in VASP, 2 runs (162 to 163 atoms): 811 to 935 s each on 16 vCPUs (AMD EPYC)."]}